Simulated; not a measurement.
{"material": "amorphous Hf₅₇La₄₃ oxynitride with 32% N", "family": "amorphous high-κ oxides", "design": {"base": "Hf", "second": "La", "second_percent": 43, "third": null, "third_percent": 0, "fourth": null, "fourth_percent": 0, "nitrogen": 32}, "nominal_atomic_percent": {"Hf": 22.45, "La": 16.94, "N": 19.4, "O": 41.22}, "method": "One cell of this glass, which learned potentials quenched from the melt and DFT then relaxed. One cell's values scatter about the glass's. Springs kept the hot anions from pairing. So fast a quench leaves more disorder than a real glass has, and the composition may really crystallise or unmix. VASP then calculated the cells in r²SCAN+rVV10 at one k-point, without spin. A cell counts as relaxed if no force is over 0.15 eV/Å. A learned potential proposes how the ions follow a strain or a field, and directions in which it slides are pinned. That can leave one cell's modulus a fifth too high. The moduli are Voigt's averages, an upper bound. Neighbours are counted within 1.32 times the cation's usual distance to its three nearest anions, and their means are over the cations. The mean bond length averages each kind of bond's median. The formation energy is from the elements' crystals and molecules, whose runs had their own cutoff and k-meshes, with no correction. The electrons' responses are plain r²SCAN's. The spectrum is of independent electrons on a finer mesh, with the empty bands raised by HSE06's shift. Tauc's line is fitted where α is 30,000 to 200,000 per cm, and no gap is given where it ends well below the cells' lowest transitions. The index is at 633 nm, from ε∞ in a finite field, with that spectrum's dispersion.", "check_against_measurements": {"summary": "Against measurements on dense films and bulk glasses of oxides and oxynitrides, this method's mean error, and its root-mean-square error in a change, were: density 1% low and 5% (45 cases); Young's modulus 18% low and 21% (29 cases); index 1% high and 3% (34 cases); dielectric constant κ 3% low and 37% (76 cases); Tauc gap 13% low and 23% (31 cases, and 1 with no value). Over amorphous materials of all sorts, they were 1% high and 2% for 50 bond lengths, and 1% high and 13% for 53 coordination numbers. No formation energy or thermal conductivity was compared.", "properties": {"density": {"bar": "met", "least_change_taken_as_resolved": "12%"}, "Young's modulus": {"bar": "missed, with an error in a change of 21% (23% among films), against a bar of 11% and 64% for predicting no change", "least_change_taken_as_resolved": "26%"}, "refractive index": {"bar": "missed, with an error in a change of 4.1% among films, against a bar of 3.5% and 19% for predicting no change", "least_change_taken_as_resolved": "7%"}, "dielectric constant κ": {"bar": "missed, with an error in a change of 37% (45% among films), against a bar of 15% and 90% for predicting no change", "least_change_taken_as_resolved": "57%"}, "Tauc gap": {"bar": "missed, with an error in a change of 23%, against a bar of 9% and 39% for predicting no change", "least_change_taken_as_resolved": "26%"}, "mean bond length": {"bar": "missed, with an error in a change of 2.7% among films, against a bar of 2% and 22% for predicting no change", "least_change_taken_as_resolved": "4%"}, "mean coordination number": {"bar": "missed, with an error in a change of 13% (15% among films), against a bar of 10% and 69% for predicting no change", "least_change_taken_as_resolved": "17%"}}}, "known_limit": "In the comparison with measurements, five of nine films with much La or Zr had a calculated κ of 1.6 to 1.8 times the measured one, though two of LaLuO₃ had a third too little. So a rise in κ that comes from adding either may not be real.", "atoms_in_the_cell": {"Hf": 22, "La": 17, "N": 19, "O": 41}, "density_g_per_cm3": 7.95, "youngs_modulus_gpa": 110.097, "mean_coordination": 6.128, "mean_bond_length_angstrom": 2.298, "formation_energy_ev_per_atom": -3.048, "static_dielectric_constant": 22.048, "refractive_index": 2.281, "tauc_gap_ev": 3.563, "bulk_modulus_gpa": 93.609, "shear_modulus_gpa": 42.216, "electronic_dielectric_constant": 4.933, "hse06_gap_between_levels_at_gamma_ev": 3.406, "failures": [], "structure_from_the_learned_potential": {"cubic_cell_side_angstrom": 11.548, "positions_angstrom": {"Hf": [[9.789, 10.016, 2.056], [10.196, 4.683, 9.457], [7.956, 4.772, 7.045], [0.663, 0.397, 4.467], [4.999, 3.989, 7.655], [7.184, 1.063, 2.23], [1.437, 6.266, 4.821], [2.979, 9.835, 3.928], [0.783, 0.324, 10.337], [9.368, 4.295, 0.818], [3.205, 4.895, 2.049], [11.248, 8.94, 4.768], [10.51, 7.757, 7.812], [5.954, 6.335, 1.361], [1.637, 5.718, 8.086], [0.456, 3.391, 2.283], [5.143, 7.045, 8.952], [2.734, 3.421, 5.268], [5.851, 9.797, 7.49], [1.256, 10.284, 1.344], [10.608, 10.75, 8.175], [9.683, 1.277, 11.538]], "La": [[5.293, 1.042, 5.451], [6.602, 10.481, 11.041], [0.236, 2.425, 7.61], [0.068, 6.995, 1.177], [6.422, 9.301, 3.1], [8.905, 6.506, 3.427], [9.159, 3.023, 4.12], [3.625, 1.138, 2.021], [5.293, 6.747, 5.386], [2.327, 9.048, 7.411], [2.517, 3.861, 10.625], [8.54, 10.718, 5.405], [3.314, 7.845, 0.167], [8.399, 7.361, 10.8], [3.714, 0.811, 8.722], [8.197, 1.583, 8.361], [6.404, 3.231, 11.239]], "N": [[10.453, 0.869, 9.589], [10.148, 5.828, 11.109], [4.719, 10.905, 3.749], [2.087, 5.724, 0.612], [6.765, 3.071, 7.183], [1.897, 11.492, 2.996], [7.77, 5.503, 1.1], [7.893, 10.828, 1.775], [6.194, 5.762, 7.62], [1.042, 10.815, 8.621], [8.34, 4.997, 5.122], [1.328, 10.119, 5.289], [1.871, 4.563, 3.603], [8.46, 2.415, 1.561], [10.395, 4.629, 2.541], [10.96, 11.281, 0.675], [10.139, 9.355, 6.546], [1.431, 4.795, 6.328], [0.625, 4.377, 9.13]], "O": [[3.814, 2.382, 6.915], [9.605, 3.538, 7.717], [6.138, 8.383, 0.878], [9.889, 9.066, 9.204], [5.708, 1.19, 0.862], [3.973, 2.402, 3.985], [11.299, 2.141, 3.595], [1.177, 8.695, 0.096], [4.182, 6.573, 2.379], [0.717, 7.405, 8.699], [8.859, 3.399, 10.406], [6.559, 8.587, 9.104], [11.395, 6.994, 3.84], [2.331, 2.997, 1.313], [1.449, 1.822, 5.716], [2.375, 11.474, 0.052], [3.525, 5.397, 8.711], [2.925, 7.697, 4.825], [4.717, 2.972, 9.558], [0.084, 9.167, 2.613], [5.456, 11.085, 9.285], [7.413, 1.283, 4.224], [7.868, 0.812, 10.643], [9.07, 8.894, 3.765], [1.744, 1.886, 9.562], [9.468, 8.328, 1.007], [10.464, 11.011, 4.001], [11.072, 2.794, 0.486], [4.256, 4.712, 5.804], [7.051, 11.442, 7.07], [0.457, 7.525, 6.234], [4.156, 10.822, 6.937], [2.927, 9.189, 2.071], [5.562, 6.341, 10.817], [6.601, 7.001, 3.306], [4.986, 4.311, 1.138], [9.299, 6.161, 8.291], [6.618, 9.159, 5.661], [4.616, 8.112, 7.16], [3.555, 8.206, 9.49], [10.027, 0.674, 6.827]]}}, "structure_relaxed_by_dft": {"cubic_cell_side_angstrom": 11.463, "positions_angstrom": {"Hf": [[9.892, 9.955, 2.038], [10.147, 4.683, 9.483], [7.952, 4.862, 6.919], [0.723, 0.401, 4.672], [4.999, 4.022, 7.621], [7.071, 0.907, 2.201], [0.3, 5.545, 4.893], [3.448, 10.536, 4.108], [0.876, 0.359, 10.437], [9.305, 4.225, 0.928], [3.164, 4.765, 2.286], [0.221, 8.773, 4.708], [10.275, 7.475, 7.588], [5.858, 6.155, 1.316], [1.687, 5.621, 7.728], [0.367, 3.142, 2.446], [5.124, 7.059, 8.819], [2.718, 3.4, 5.245], [5.742, 9.737, 7.147], [1.505, 10.351, 1.566], [10.656, 10.546, 8.24], [9.483, 1.066, 0.099]], "La": [[5.711, 1.357, 5.39], [6.31, 10.563, 10.646], [0.246, 2.444, 7.644], [0.232, 6.97, 1.211], [6.409, 9.31, 2.817], [8.759, 6.559, 3.465], [8.881, 3.036, 4.163], [3.754, 1.498, 1.798], [5.442, 6.51, 5.156], [2.287, 8.909, 7.523], [2.625, 4.087, 10.558], [8.684, 10.435, 5.404], [3.503, 7.938, 0.267], [8.402, 7.368, 10.733], [3.415, 0.882, 8.236], [8.299, 1.592, 8.212], [6.444, 3.129, 11.086]], "N": [[10.376, 0.636, 9.673], [10.169, 5.735, 11.2], [5.179, 0.116, 3.359], [2.366, 5.889, 0.755], [6.816, 3.086, 7.064], [2.085, 0.332, 3.175], [7.669, 5.455, 1.088], [8.226, 11.019, 1.279], [6.197, 5.761, 7.533], [1.169, 10.754, 8.677], [7.646, 5.032, 4.924], [1.721, 10.027, 5.262], [1.582, 4.454, 3.638], [8.098, 2.499, 1.592], [10.273, 4.516, 2.779], [11.155, 11.253, 0.825], [10.51, 9.123, 6.427], [1.123, 4.274, 6.337], [0.694, 4.488, 9.063]], "O": [[4.043, 2.446, 6.651], [9.584, 3.565, 7.652], [6.053, 8.414, 0.698], [9.698, 8.88, 9.024], [5.712, 1.048, 0.619], [3.954, 3.025, 3.662], [11.112, 2.048, 3.948], [1.458, 8.787, 0.284], [4.353, 6.209, 2.883], [0.63, 7.27, 8.316], [8.884, 3.344, 10.402], [6.462, 8.638, 8.858], [11.127, 7.033, 3.676], [2.098, 3.09, 1.279], [1.721, 1.61, 5.967], [2.544, 11.455, 0.184], [3.514, 5.412, 8.588], [1.288, 7.098, 5.778], [4.66, 2.979, 9.393], [0.308, 9.1, 2.611], [4.957, 10.878, 8.843], [7.783, 0.994, 4.165], [7.678, 0.906, 10.311], [8.67, 9.041, 3.47], [1.768, 1.945, 9.609], [9.615, 8.299, 0.973], [10.627, 10.688, 4.066], [10.777, 2.605, 0.735], [3.916, 4.88, 5.965], [7.078, 11.328, 6.958], [10.044, 6.026, 6.088], [4.304, 10.889, 6.154], [3.362, 9.363, 2.503], [5.522, 6.312, 10.681], [6.592, 7.118, 3.062], [4.836, 4.189, 1.036], [8.99, 6.114, 8.597], [6.558, 9.021, 5.414], [4.483, 8.059, 6.969], [3.499, 8.113, 9.451], [10.149, 0.522, 6.83]]}}, "run_times": ["melt and quench on the learned potential PET-MAD-S 1.6 (with VASP's single points, to correct its pressure), 6 runs (99 atoms): 6,648 to 7,820 s each on 4 vCPUs (AMD EPYC).", "r²SCAN+rVV10 relaxation in VASP, 6 runs (99 atoms): 645 to 7,101 s each on 16 vCPUs (AMD EPYC, Intel Xeon).", "r²SCAN response to a field in VASP, 4 runs (99 atoms): 2,112 to 5,025 s each on 16 vCPUs (AMD EPYC, Intel Xeon).", "r²SCAN+rVV10 force constants in VASP, 4 runs (99 atoms): 827 to 1,543 s each on 16 vCPUs (AMD EPYC, Intel Xeon).", "r²SCAN+rVV10 elastic constants in VASP, 6 runs (99 atoms): 2,267 to 5,854 s each on 16 vCPUs (AMD EPYC).", "HSE06 levels in VASP, 4 runs (99 atoms): 374 to 552 s each on 16 vCPUs (AMD EPYC, Intel Xeon).", "r²SCAN optical spectrum in VASP, 4 runs (99 atoms): 965 to 1,878 s each on 16 vCPUs (AMD EPYC, Intel Xeon)."]}